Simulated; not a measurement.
{"formula": "Ru2TiSi", "space_group": "Fm-3m", "property": "relaxed structure and ground state", "method": {"name": "r²SCAN", "program": "dft", "in_general": "The crystal is relaxed with density functional theory in a plane-wave PAW code, using r²SCAN, a meta-GGA functional, with spin. DFT starts from a learned potential's guess (PET-MAD or PET-OMat) where that lies near the starting structure, and from the starting structure too where the guess goes far. A few collinear magnetic orders are tried wherever a moment survives, and the relaxation keeps the starting symmetry unless such an order lowers it. All this is at 0 K, for perfectly ordered crystals, without zero-point energy, spin–orbit coupling, a Hubbard U or long-range dispersion forces."}, "values": {"volume_Å3_per_atom": 13.23, "density_g_per_cm3": 8.72, "formation_energy_eV_per_atom": -0.968, "cohesive_energy_eV_per_atom": 6.45, "band_gap_eV": 0.11, "least_direct_gap_eV": 0.7, "magnetic_order": "none"}, "structure": {"cell": {"a": 5.96}, "sites": [["Ru", "8c", 0.25, 0.25, 0.25], ["Ti", "4a", 0, 0, 0], ["Si", "4b", 0.5, 0.5, 0.5]], "relaxed_in": "r²SCAN", "starting_structure": "a calculated one from the Materials Cloud three-dimensional crystals database, as copied in the data set Massive Atomic Diversity", "before_relaxation": {"space_group": "Fm-3m", "cell": {"a": 5.933}, "sites": [["Ru", "8c", 0.25, 0.25, 0.25], ["Ti", "4a", 0, 0, 0], ["Si", "4b", 0.5, 0.5, 0.5]]}}, "notes_on_the_results": {"notes": ["Relaxed Ru₂TiSi: space group Fm-3m, 4 atoms in the primitive cell, 13.23 Å³ per atom, 8.72 g/cm³", "Neighbours: Ru has 4 Ti at 2.58 Å, 4 Si at 2.58 Å and 6 Ru at 2.98 Å. Ti has 8 Ru at 2.58 Å and 6 Si at 2.98 Å. Si has 8 Ru at 2.58 Å and 6 Ti at 2.98 Å.", "Formation energy: −0.968 eV per atom, from hcp Ru (space group P6_3/mmc), ω-Ti (space group P6/mmm, lower in r²SCAN than its usual form) and Si (space group Fd-3m).", "Cohesive energy: 6.45 eV per atom, from free atoms. The elements' own are Ru 6.30, Ti 4.68, Si 4.67. The calculated values leave out spin–orbit coupling, which lowers the cohesive energy of this crystal by 0.11 eV per atom, to 6.34. That estimate has only the changes in the elements' own cohesive energies.", "Magnetism: no moments survive from a start with parallel spins.", "Band gap (r²SCAN): 0.11 eV, indirect, from Γ to X. The least direct gap is 0.70 eV, at Γ."]}, "run_times": {"this_calculation": ["The learned potential PET-MAD, first guess at the structure, which DFT may not use (4 atoms): 12 s on 4 vCPUs (Intel Xeon).", "r²SCAN single point, 5 runs (4 atoms): from 3 s (1,024 k-points) to 8 s (6×6×6 k-mesh, spin-polarised, light settings) on 4 vCPUs, summing to 22 s.", "r²SCAN relaxation (4 atoms, 7×7×7 k-mesh, 4 steps): 4 s on 4 vCPUs (AMD EPYC 9R45).", "r²SCAN single point with band energies, 3 runs (4 atoms, 432 k-points): from 3 s (bands at 6 k-points) to 6 s (bands at 97 k-points) on 4 vCPUs, summing to 14 s.", "Together these used 3.5 vCPU-minutes."]}}